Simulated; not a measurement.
{"formula": "CrMn6Co5", "space_group": "Cmmm", "property": "orbital make-up of the electronic states", "method": {"name": "r²SCAN, with Löwdin's projections of the states", "program": "our DFT code", "known_error": "In our tests on 61 crystals, our DFT code and VASP agreed within 0.05 eV on a centre and 1 point on a share nine times in ten, but another choice of orbitals often changes a share by 10 to 60% of itself, and typically moves a centre by 0.1 eV, or by 0.3 for an early metal's d and 0.7 for a metal's p."}, "notes": ["Our DFT code projects the states on free atoms' orbitals, made orthogonal by Löwdin's method, and our own script averages over energy, so counts and shares are approximate.", "A shell's centre is the mean energy of the middle 80% of its filled states, over all its element's atoms, and its marks are the means around their 10% and 90% points. Its count includes its share of the bonds, so a formally empty shell has one too.", "Energies are from the Fermi level, and states are counted down to −12 eV, or −17 for Cr 3d. A shell may have gaps between its marks, so its centre is a mean and needn't be a level. Weight in a distant band can pull a mark far out, and the centre too.", "Densities of states are of both spins, and are converged to about 5%, except beside narrow peaks and in dips. Those at the Fermi level are averaged over about 0.1 eV, so beside a steep edge they take in its tail.", "The rest of the states lies in shells that aren't named, such as most elements' outer s, or in no orbital, as between the atoms. Most metals' empty p shells aren't projected on, so their neighbours' counts and shares take in part of that weight.", "The remaining notes are on the crystal's structure and ground state.", "r²SCAN puts the magnetic metals Cr, Fe and Co too low in energy beside many of their compounds, so one that has been made can seem unstable, most of all where that element is among its competing phases.", "r²SCAN can give a metal moments that are too large, or that the real one lacks, and can choose the wrong order.", "r²SCAN's large moments on Mn made several metals' volumes over 5% too large in our tests."], "values": {"filled_shells": {"Cr 3d": {"electrons_per_atom": 5.0, "centre_eV": -2.53, "lower_mark_eV": -4.0, "upper_mark_eV": -1.0}, "Mn 3d": {"electrons_per_atom": 5.8, "centre_eV": -2.14, "lower_mark_eV": -4.1, "upper_mark_eV": -0.6}, "Co 3d": {"electrons_per_atom": 7.9, "centre_eV": -1.76, "lower_mark_eV": -3.7, "upper_mark_eV": -0.6}}, "states_at_the_fermi_level_per_eV_per_atom": 0.61, "mean_states_per_eV_per_atom_in_ranges_from_the_fermi_level": {"−1.5 to 0 eV": 2.02, "−0.3 to 0 eV": 0.76, "0 to 0.3 eV": 0.45, "0 to 1.5 eV": 0.31}, "shares_at_the_fermi_level_percent": {"Co 3d": 44, "Mn 3d": 40, "Cr 3d": 2, "the rest": 14}, "states_at_the_fermi_level_per_eV_per_atom_of_its_element": {"Cr 3d": 0.13, "Mn 3d": 0.49, "Co 3d": 0.64}}, "structure": {"cell": {"a": 4.058, "b": 12.169, "c": 5.752}, "sites": [["Cr", "2a", 0, 0, 0], ["Mn", "4l", 0, 0.5, 0.2576], ["Mn", "8n", 0, 0.1696, 0.253], ["Co", "2d", 0, 0, 0.5], ["Co", "4i", 0, 0.3344, 0], ["Co", "4j", 0, 0.3349, 0.5]], "relaxed_in": "r²SCAN", "starting_structure": "a calculated one from the Alexandria database"}, "ground_state": {"method": "r²SCAN", "program": "our DFT code", "energy_above_hull_meV_per_atom": 30, "magnetic_order": "ferrimagnetic"}, "notes_on_the_results": {"notes": ["Within 1.5 eV of the Fermi level the density of states, per eV and atom and averaged over about 0.1 eV, is highest (3.25) at −0.95 eV. It stays above half of that from −1.73 to −0.53 eV, which reaches beyond those 1.5 eV. Within 1.5 eV of the Fermi level it is lowest (0.16) at +0.50 eV."]}, "run_times": {"this_property": ["Our DFT code, r²SCAN single point with density of states (12 atoms, 486 k-points, 3,468-point k-mesh for the density of states, spin-polarised): 6.9 min on 16 vCPUs (Intel Xeon)."]}}